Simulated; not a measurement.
{"formula": "Fr2RbPuCl6", "space_group": "Fm-3m", "property": "magnetic ground state among collinear orders", "method": {"name": "r²SCAN+rVV10", "program": "dft", "known_error": "On compounds of Ce, Yb and the actinides in our tests, it told rightly whether a magnet has a net moment or is an antiferromagnet in 29 of 41, and gave moments to 30 of 43 that have no magnetic order."}, "notes": ["The moments are spins alone, and a site's is that within a sphere whose radius is about 0.4 of its atom's shortest bond.", "The values with spin–orbit coupling rest on a further run, with no atom moved and the spins started along c. All the others leave it out. A small change in an actinide's spin doesn't show that the coupling matters little.", "Nearly all the compounds of Fr from which the hull is built are copies of like elements' compounds, so a missing competing phase is likelier than usual.", "A partly filled 5f shell has several states in r²SCAN, and a calculation can end in one that is up to 0.1 eV per atom above the lowest, with another gap and another ranking of the magnetic orders.", "The moments on plutonium are the spins alone, without the orbital moment, which opposes the spin and is usually as large or larger. The real moments on plutonium, and their order, may be quite different, or they may vanish. With five 5f electrons plutonium's real moment is about 1 μB at most, and with six it is zero, so a larger spin here doesn't mean a larger real moment.", "r²SCAN puts the filled 5f levels of plutonium too high and the empty ones too low, so the real gap may be much wider than r²SCAN's, as it was by 1.5 to 2 eV in our tests of three dioxides.", "With spin–orbit coupling a gap in r²SCAN+rVV10 is usually too narrow, so it needn't be nearer the real one than the gap without."], "caution": "Some of these results are doubtful; see the notes after them.", "structure": {"cell": {"a": 11.488}, "sites": [["Fr", "8c", 0.25, 0.25, 0.25], ["Rb", "4a", 0, 0, 0], ["Pu", "4b", 0.5, 0.5, 0.5], ["Cl", "24e", 0.2655, 0, 0]], "relaxed_in": "r²SCAN+rVV10", "starting_structure": "a guess, made by putting other elements into another crystal's structure, with its cell estimated from like compounds, by learned potentials and a fit to DFT's volumes"}, "values": {"magnetic_order": "ferromagnetic", "kind_of_order_is_decided_in_this_method": false, "net_moment_μB_per_formula_unit": 5.0, "magnetisation_T": 0.15, "site_moments_μB": {"Pu": 4.68}, "with_spin_orbit": {"sizes_of_spin_moments_μB": {"Pu": 4.51}, "net_spin_moment_μB_per_formula_unit": 4.85}, "without_it_on_the_same_k_points": {"sizes_of_spin_moments_μB": {"Pu": 4.68}, "net_spin_moment_μB_per_formula_unit": 5.0}, "list_of_orders_from_another_structure_or_filling": [{"order": "parallel spins", "energy_meV_per_magnetic_atom": 0}, {"order": "spins opposed in none of the Pu–Pu pairs at 8.11 Å and all at 8.13 Å", "energy_meV_per_magnetic_atom": 0.0}, {"order": "spins opposed in all of the Pu–Pu pairs at 8.11 Å and half at 8.13 Å", "energy_meV_per_magnetic_atom": 0.1}, {"order": "spins opposed in half of the Pu–Pu pairs at 8.11 Å and half at 8.13 Å", "energy_meV_per_magnetic_atom": 0.3}]}, "ground_state": {"method": "r²SCAN+rVV10", "program": "dft", "energy_above_hull_meV_per_atom": 30}, "notes_on_the_results": {"notes": ["By their coarse meshes of k-points, the list's energies can be several meV off.", "The runs in the list of orders had another structure, spin state or filling of the orbitals than the ground state, so their energies don't measure the coupling of its spins.", "The magnetic order is undecided, since the orders that were compared may have ended in different structures or states. The values are for the one that ends lowest.", "This is the lowest state found from 11 collinear starts. The list's distances and energies, per Pu, are from rougher runs with fewer k-points, on one structure close to the final one. With the two compared states relaxed and with the full k-points, the best other state lies 227 meV per Pu higher.", "Parallel spins gain 600 meV per Pu on leaving the crystal's symmetry, under which the electrons share a degenerate level's orbitals equally. That comes from filling some of those orbitals rather than others, together with the distortion, and mostly from the filling if the atoms hardly move.", "Spin–orbit coupling, which the search of orders leaves out, splits an f shell's levels by itself, so the real crystal may gain nothing by distorting.", "A distortion to a lower symmetry strains the crystal by up to 0.3%, which is averaged out in the structure that is given. Before that averaging, Pu has 6 Cl (4 at 2.69 and 2 at 2.71 Å).", "The spins lie far apart for so large a coupling. So the final difference probably comes from a distortion or a state that only one of the orders reached.", "A run with spin–orbit coupling can settle in several states, so it was started both afresh and from the saved density of a run without the coupling. The two ended 3 meV per Pu atom apart, which is too close to rank. The values with the coupling are those of the start from the density, and the fresh start had a gap of 1.01 eV. These starts can't rule out a still lower state. Each run that read the density was on the DFT code, and its time includes a repeat of the run that saved it."]}}